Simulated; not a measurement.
{"formula": "HfAuAl", "space_group": "F-43m", "property": "electronic permittivity and Born charges", "method": {"name": "HSE06 perturbation theory, with the ions held, on the structure from r²SCAN", "program": "dft", "known_error": "In our tests of HSE06 on 19 crystals without moments, the electronic permittivity was typically 2% from the measured one, and at worst 35% too low."}, "notes": ["The indices and the reflectance, at normal incidence, hold well below the gap and above the vibrations, and the polarisability is by Clausius and Mossotti's relation.", "The structure's stability wasn't tested in HSE06.", "The values leave out spin–orbit coupling.", "The remaining notes are on the crystal's structure and ground state.", "In an intermetallic compound, boride, carbide or silicide of a transition metal, the gap in r²SCAN can be too wide as well as too narrow."], "caution": "Some of these results are doubtful; see the notes after them.", "structure": {"cell": {"a": 6.25}, "sites": [["Hf", "4a", 0, 0, 0], ["Au", "4c", 0.25, 0.25, 0.25], ["Al", "4b", 0.5, 0.5, 0.5]], "relaxed_in": "r²SCAN", "starting_structure": "a calculated one from the Alexandria database"}, "values": {"electronic_permittivity": 17.1, "refractive_index": 4.13, "principal_refractive_indices": [4.13, 4.13, 4.13], "birefringence": 0.0, "reflectance_below_the_gap": 0.372, "electronic_polarisability_Å3_per_formula_unit": 12.3, "electronic_permittivity_tensor": [[17.1, 0, 0], [0, 17.1, 0], [0, 0, 17.1]], "born_charges_e": [{"site": "Hf", "mean": 2.63}, {"site": "Au", "mean": -3.55}, {"site": "Al", "mean": 0.92}]}, "ground_state": {"method": "r²SCAN", "program": "dft", "energy_above_hull_meV_per_atom": 26, "magnetic_order": "none"}, "notes_on_the_results": {"notes": ["Where the gap without exact exchange is narrow or closed, as it is here, HSE06's electronic permittivity can be far off.", "The remaining notes are on the crystal's structure and ground state.", "The crystal lies 26 meV per atom above another structure of this formula, one from our own calculations in space group P-62m."]}, "run_times": {"this_property": ["HSE06 single point (3 atoms, 5×5×5 k-mesh): 18 s on 16 vCPUs (Intel Xeon).", "HSE06 DFPT permittivity and Born charges with their ground state (3 atoms, 5×5×5 k-mesh, 6×6×6 k-mesh for the field's response in a reduced basis, 10×10×10 k-mesh for the sum of the electric susceptibility, 3×3×3 k-mesh for the exact exchange in that response): 2.0 min on 16 vCPUs (Intel Xeon).", "Together these used 36 vCPU-minutes."]}}